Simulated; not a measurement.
{"formula": "BaCa3F8", "space_group": "Pm-3m", "property": "band gap under pressure", "method": {"name": "r²SCAN, from cells of slightly less and more volume with the shape and atoms relaxed, at 0 K", "program": "dft", "known_error": "In our tests of r²SCAN on nine mostly stiff crystals without moments, the gap's dE/d ln V was on average 1.0 eV from the measured one and its dE/dP 7 meV per GPa, though a soft crystal's error per GPa can be many times that."}, "notes": ["The remaining notes are on the crystal's structure and ground state.", "The gap of a halide in r²SCAN is typically 25 to 35% too narrow, by our tests."], "values": {"gap_slope_with_pressure_meV_per_GPa": 40.2, "gap_slope_with_log_volume_eV": -3.2, "least_direct_gap_slope_with_log_volume_eV": -4.83, "hydrostatic_bulk_modulus_GPa": 79.6}, "structure": {"cell": {"a": 5.643}, "sites": [["Ba", "1a", 0, 0, 0], ["Ca", "3c", 0, 0.5, 0.5], ["F", "8g", 0.2632, 0.2632, 0.2632]], "relaxed_in": "r²SCAN", "starting_structure": "a calculated one from the Alexandria database"}, "ground_state": {"method": "r²SCAN", "program": "dft", "energy_above_hull_meV_per_atom": 57, "band_gap_eV": 7.18, "magnetic_order": "none"}, "notes_on_the_results": {"notes": ["With 2% less and more volume (steps of 0.02 in ln V), and the shape and atoms relaxed, the pressure changes by +1.66 and −1.52 GPa, which is a bulk modulus of 79.6 GPa.", "The r²SCAN gap changes by +63 meV when squeezed and by −65 meV when stretched, so dE/d ln V is −3.20 eV and dE/dP is 40.2 meV per GPa.", "The least direct gap changes by +97 meV when squeezed and by −96 meV when stretched, so its dE/d ln V is −4.83 eV and its dE/dP is 60.6 meV per GPa."]}, "run_times": {"this_property": ["r²SCAN relaxation in a fixed cell, 3 runs (12 atoms, 256 k-points): from 9 s (1 step) to 15 s (3 steps) on 4 vCPUs (AMD EPYC), summing to 38 s.", "r²SCAN single point with band energies, 3 runs (12 atoms, 54 k-points, bands at 26 k-points): 8 to 9 s each on 4 vCPUs (AMD EPYC), summing to 26 s.", "Together these used 4.3 vCPU-minutes."]}}